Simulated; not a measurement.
{"film": "amorphous InGaZnO₄ of low density (5.24 g/cm³)", "defect": "an oxygen vacancy", "method": "Plane-wave PAW DFT in VASP 6.6.1, with the potentials In_d, Ga_d_GW, Zn, O and H, at 450 eV, in a periodic amorphous cell of about 72 metal atoms, made self-consistent at the one k-point (¼, ¼, ¼). Each run begins with a rough one in PBEsol, which in a charged cell gives a BRMIX warning, as it starts from neutral atoms. Every run is a single point at a structure that r²SCAN relaxed in our DFT code, in a cell that a learned potential had quenched. A defect's structure is a minimum from a search about one site. It needn't be the lowest there, nor its charge the stable one. The cell has one defect for about 100 O, and a uniform background cancels any charge. Its O are matched to the perfect film's by the least movement, which also names any vacant site, and a distance from the defect is from the nearest of that site and its H. r²SCAN and LAK are meta-GGAs, and HSE06 is a screened hybrid. A shift is a core electron's binding energy, as XPS sees it, less its element's mean in the perfect cell. An initial-state shift has no hole, and is that of the depth of r²SCAN's 1s level, for the metals too. A shift with the hole comes from the cost in total energy of taking an electron from one atom's O 1s, In 3d, Ga 2p or Zn 2p shell and out of the cell, while the valence electrons relax, without spin, and the atoms and the other core electrons are held. That cost less the 1s level's depth is set against its mean over eight O, or two atoms of that metal, drawn at random from the perfect cell, and the difference is added to the initial-state shift. A defect's cell is aligned with the perfect one on the levels of the half of the atoms that lie furthest from the defect. The atoms described are any hydroxyl's O, the nearest metal to any H on metal and, where electrons are trapped, the nearby metal or pair of metals whose spheres gain most s electrons in r²SCAN. Beside an H, those must also match the metals that hold the electrons in our DFT code. If that leaves no O or no metal, the most changed one is added, which is that within 4 Å whose 1s level the defect moves most, up or down. In, Ga and Zn count as bonded to O within 2.65, 2.35 and 2.5 Å, and to H within 2.45, 2.2 and 2.25, and H to O within 1.3.", "film's_making": "The film is modelled by 8 cubic, periodic and stoichiometric cells of 168 atoms, with no surface and no hydrogen of their own. A learned potential cooled each from a melt, at 10 K/ps from 1,900 to 700 K, in a swollen box that it then released, which left it less dense, with wider voids. r²SCAN relaxed the cells to zero pressure, though a cube keeps a shear stress of about 1 GPa, and aged them: it put a vacancy (neutral, and +2) or a proton at each O, or a hydride beside each metal atom, relaxed, undid that and relaxed again, and kept any form that was over 0.04 eV lower with no O–O or metal–metal bond. A wider search can still find lower ones. A sputtered or ALD film isn't made so, and its structure may differ.", "known_errors": "An initial-state shift can have the wrong sign beside a defect: in our first 450 or so defects, r²SCAN's hole added 0.4 to 1.0 eV at a hydroxyl, and took 0.3 to 1.0 eV from a metal with trapped electrons, 0.2 ± 0.1 from a hydride's metal and 0.1 ± 0.2 from an O beside a vacancy. Beside a charged defect that was alone, with no free carriers, the shifts would be roughly 0.2 eV higher for each positive charge and lower for each negative one, which can be 100% of them, and that isn't added. The few drawn atoms leave the zero of the shifts with a hole unsure by about 0.04 eV, or 8% of a shift of 0.5 eV. In five defects' cells, a cutoff of 600 eV or four k-points moved r²SCAN's shifts by at most 0.01 eV, or 2% of their mean size. Between gases, such shifts were within about 5% of those of PySCF with all electrons, though each metal had only two or three gases. No larger cell was tried, and no second code has repeated a film.", "lab_check": "Against hydroxyls' measured O 1s shifts in eight crystalline hydroxides and oxyhydroxides, r²SCAN's were 14% (0.16 eV) off on average, mostly too small, which passes our bar of 25%. LAK's and HSE06's were 12% off. In amorphous InGaZnO₄, ZnGa₂O₄ and ZnAl₂O₄, seven separations of O 1s from a metal's line, less the same in that metal's own oxide, were 92% (0.23 eV) off in r²SCAN, which misses that bar, though the sources themselves scatter by 0.1 to 0.3 eV. The shifts of metal–metal bonds in GaSe and InSe had the right sign and were 33% too small, but are too few for a test. No shift at a vacancy or a hydride was checked.", "series": "XPS shifts: oxygen vacancies in amorphous InGaZnO₄ of low density (5.24 g/cm³)", "cell": {"name": "cell 6, site 162", "atoms_with_no_defect": "In24 Ga24 Zn24 O96", "side_Å": 13.49, "film's_density_g/cm³": 5.24}, "charge": "0", "metals_about_the_vacant_site_in_the_perfect_film": "InZn2", "atoms_within_4_Å_of_the_defect_or_described_below,_by_their_numbers_in_this_cell,_xyz_in_Å": "the vacant site: 0.00 0.00 0.00; In 1: -1.20 1.20 -0.14; Zn 53: -0.67 -1.27 -0.93; O 150: 0.60 2.28 -0.88; O 117: 1.25 -2.22 -1.17; Zn 57: 2.89 0.27 0.29; O 157: -1.29 -0.67 -2.67; Ga 37: 1.58 -2.60 0.65; O 89: 2.70 -1.31 1.32; Ga 33: 1.32 2.93 0.68; O 101: 0.07 -2.92 1.62; O 75: -3.23 0.60 -1.08; O 137: -1.54 -3.04 -0.91; O 144: 2.77 1.92 1.17; O 122: -0.10 3.09 1.78; O 134: 3.24 0.01 -1.59; Ga 24: 2.38 -1.36 -2.47; O 138: -2.51 2.83 0.29; Ga 31: -1.43 -3.52 0.82", "atoms": [{"line": "O 1s of atom 89", "is": "the most changed O within 4 Å", "neighbours_(and_how_many_O_each_metal_has)": "Ga at 1.83 Å (4 O), Zn at 1.88 Å (3 O), Zn at 1.90 Å (3 O)", "from_the_defect_Å": 3.28, "in_the_perfect_film": "Ga at 1.81 Å (4 O), Zn at 1.87 Å (3 O), Zn at 1.98 Å (4 O)", "moved_from_there_Å": 0.12, "initial-state_shift_in_r²SCAN_eV": 0.67, "of_which_the_change_from_the_perfect_film_eV": 0.61, "shift_with_the_hole_eV": {"r²SCAN": 0.86, "LAK": 0.84, "HSE06": 0.87}}, {"line": "In 3d of atom 1", "is": "a metal with a share of the trapped electrons", "neighbours": "O at 2.13, 2.22 and 2.32 Å; nearest metal Zn at 2.65 Å", "from_the_defect_Å": 1.7, "in_the_perfect_film": "O at 2.08, 2.08, 2.15, 2.21 and 2.31 Å; nearest metal In at 3.00 Å", "moved_from_there_Å": 0.66, "s_electrons_gained_in_r²SCAN": 0.21, "initial-state_shift_in_r²SCAN_eV": 0.33, "of_which_the_change_from_the_perfect_film_eV": 0.2, "shift_with_the_hole_eV": {"r²SCAN": -0.19, "LAK": -0.17, "HSE06": -0.27}}], "other_atoms_within_4_Å": {"columns": "the atom (and its neighbours), its distance from the defect in Å, its initial-state shift in r²SCAN, and the change in that from the perfect film, in eV", "rows": ["Zn 53 (3 O, was 4 O) 1.71 0.70 0.65", "O 150 (In2Ga) 2.52 -0.17 -0.04", "O 117 (InGa2Zn) 2.80 0.99 0.12", "Zn 57 (3 O, was 4 O) 2.92 1.05 1.26", "O 157 (InGaZn) 3.04 -0.29 -0.22", "Ga 37 (4 O) 3.11 0.32 0.22", "Ga 33 (4 O) 3.29 -0.20 0.15", "O 101 (Ga2Zn) 3.34 0.04 0.02", "O 75 (In4) 3.46 0.03 -0.29", "O 137 (InGaZn) 3.53 -0.06 -0.12", "O 144 (Ga2Zn) 3.57 0.44 0.48", "O 122 (InGaZn) 3.57 -0.03 0.10", "O 134 (Ga2Zn) 3.61 1.01 0.57", "Ga 24 (4 O) 3.69 0.58 0.16", "O 138 (In3) 3.79 -0.47 0.03", "Ga 31 (4 O) 3.88 0.16 0.00"]}, "initial-state_shifts_in_r²SCAN_of_the_cell's_95_O": {"mean_change_from_the_perfect_film_of_the_11_within_4_Å_eV": 0.11, "greatest_eV": {"here": 1.01, "at_the_same_sites_in_the_perfect_film": 1.04}, "number_over_+0.8_eV": {"here": 5, "at_the_same_sites_in_the_perfect_film": 4}}, "mean_seconds_for_one_hole_on_16_vCPUs,_with_the_last_two_starting_from_r²SCAN's_orbitals": {"the start in PBEsol": 263, "r²SCAN": 464, "LAK": 642, "HSE06": 2598}, "run_times": ["r²SCAN ground state, with core levels and field gradients, in VASP, 2 runs (167 to 168 atoms): 503 to 827 s each on 16 vCPUs (AMD EPYC).", "single points with a core hole in r²SCAN, then LAK, then HSE06, in VASP, 2 runs (167 atoms): 3,665 to 4,273 s each on 16 vCPUs (AMD EPYC).", "LAK ground state, with core levels and field gradients, in VASP (167 atoms): 1,194 s on 16 vCPUs (AMD EPYC).", "HSE06 ground state, with core levels and field gradients, in VASP (167 atoms): 3,549 s on 16 vCPUs (AMD EPYC)."]}